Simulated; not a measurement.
{"formula": "La2Pd4AgSb3", "space_group": "P-4m2", "property": "Mössbauer parameters", "of": {"nucleus": "121Sb"}, "method": {"name": "r²SCAN", "program": "dft", "known_error": "In our tests its isomer shifts missed 16 measured ones by 0.5 mm/s on average, and its quadrupole couplings missed 83 measured ones of various elements, three of them Sb's, by 10% in the median."}, "notes": ["The parameters are for atoms at rest. Velocities are for the γ ray of 37.13 keV. The coupling is eQVzz, for the ground level's tabulated quadrupole moment Q of −543 mb (Stone, IAEA, INDC(NDS)-0833, 2021). A site's number counts its element's sites in the structure's order.", "The isomer shift is against InSb, from the density at the nucleus by a straight line that is fitted to the measured shifts of 16 sites. In our tests that line put InSb itself at +0.47 mm/s, and not at zero. How well it ranks similar crystals hasn't been tested.", "Spin–orbit coupling is left out, which can move the gradients at and beside Sb. In our tests it moved some heavy elements' by next to nothing, and Bi's in Bi₂Se₃ by over half."], "structure": {"cell": {"a": 4.589, "c": 10.607}, "sites": [["La", "2g", 0, 0.5, 0.2433], ["Pd", "1a", 0, 0, 0], ["Pd", "1b", 0.5, 0.5, 0], ["Pd", "2g", 0, 0.5, 0.6265], ["Ag", "1c", 0.5, 0.5, 0.5], ["Sb", "1d", 0, 0, 0.5], ["Sb", "2g", 0, 0.5, 0.8688]], "relaxed_in": "r²SCAN", "starting_structure": "a calculated one from the Alexandria database"}, "values": {"sites": {"Sb1": {"isomer_shift_mm_per_s": 1.42, "quadrupole_coupling_mm_per_s": 2.13, "Vzz_1e21_V_per_m2": -4.86, "asymmetry": 0, "Vzz_axis": "along c"}, "Sb2": {"isomer_shift_mm_per_s": 1.93, "quadrupole_coupling_mm_per_s": 1.75, "Vzz_1e21_V_per_m2": -3.98, "asymmetry": 0.43, "Vzz_axis": "at right angles to c"}}, "mean_isomer_shift_mm_per_s": 1.76}, "ground_state": {"method": "r²SCAN", "program": "dft", "energy_above_hull_meV_per_atom": 13, "magnetic_order": "none"}, "notes_on_the_results": {"notes": ["By Löwdin's projections, Sb1's valence shell holds 1.57 s and 3.71 p electrons, of which the p orbital along the axis of Vzz holds 1.23 electrons, and the two across it 1.24 each on average; Sb2's valence shell holds 1.52 s and 3.63 p electrons, of which the p orbital along the axis of Vzz holds 1.24 electrons, and the two across it 1.19 each on average. These counts move charge from anions to cations, so they compare only between sites with like neighbours, and to about 0.03 electron. In our tests an imbalance of under 0.2 electron followed the gradient poorly. In a few test crystals an s electron was worth about −19 mm/s of shift, and a p electron +1."]}, "run_times": {"this_property": ["r²SCAN single point with electric field gradients (10 atoms, 1,800 k-points): 35 s on 16 vCPUs (AMD EPYC).", "r²SCAN single point with electric field gradients (10 atoms, 784 k-points): 60 s on 4 vCPUs (AMD EPYC).", "r²SCAN single point (10 atoms, 384 k-points): 44 s on 4 vCPUs (AMD EPYC).", "Together these used 16 vCPU-minutes."]}}